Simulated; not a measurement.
{"formula": "Sr2LaWO6", "space_group": "P-1", "property": "magnetic ground state among collinear orders", "method": {"name": "r²SCAN+U (U = 3 eV on W)", "program": "dft", "known_error": "On oxides and halides with a U in our tests, it told rightly whether a magnet has a net moment or is an antiferromagnet in 158 of 184, missed measured ordered moments by 0.3 μB on average, and gave an order to 10 of 11 that really have none. Its competing phases and elements may have used any of our builds. Put on one zero, their energies agreed within 0.13 meV per atom in nine of ten, but about one magnetic run in fifty ended in another state."}, "notes": ["The moments are spins alone, and a site's is that within a sphere whose radius is about 0.4 of its atom's shortest bond. That holds only a third to three quarters of a 4d or 5d ion's spin.", "A label such as W2 counts that element's sites, in the structure's order.", "The values with spin–orbit coupling rest on a further run, with no atom moved and the spins started along c. All the others leave it out.", "The gap in r²SCAN+U may be too narrow, but a U on Mo or W can also open a gap in a crystal that is really a metal.", "The magnetic orders were compared without spin–orbit coupling, which is strong on W, and can change which is lowest."], "caution": "Some of these results are doubtful; see the notes after them.", "structure": {"cell": {"a": 5.881, "b": 6.056, "c": 8.432, "alpha": 90.45, "beta": 90.82, "gamma": 89.92}, "sites": [["Sr", "2i", 0.011, 0.5451, 0.7623], ["Sr", "2i", 0.4854, 0.055, 0.7606], ["La", "1a", 0, 0, 0], ["La", "1h", 0.5, 0.5, 0.5], ["W", "1b", 0, 0, 0.5], ["W", "1e", 0.5, 0.5, 0], ["O", "2i", 0.1, 0.0364, 0.2844], ["O", "2i", 0.169, 0.264, 0.5606], ["O", "2i", 0.2141, 0.3154, 0.9589], ["O", "2i", 0.265, 0.8239, 0.5506], ["O", "2i", 0.3231, 0.7795, 0.9481], ["O", "2i", 0.4016, 0.5396, 0.2362]], "relaxed_in": "r²SCAN+U (U = 3 eV on W)", "starting_structure": "a calculated one from the Alexandria database"}, "values": {"magnetic_order": "antiferromagnetic", "kind_of_order_is_decided_in_this_method": true, "net_moment_μB_per_formula_unit": 0.0, "site_moments_μB": {"W2": [0.91, -0.91]}, "with_spin_orbit": {"sizes_of_spin_moments_μB": {"W": {"from": 0.0, "to": 0.88}}}, "without_it_on_the_same_k_points": {"sizes_of_spin_moments_μB": {"W": {"from": 0.0, "to": 0.91}}}, "list_of_orders": [{"order": "the ground state's order (spins opposed in all of the W2–W2 pairs at 5.88 Å, none at 6.06 Å and all at 8.43 Å)", "energy_meV_per_magnetic_atom": -3.8}, {"order": "spins opposed in none of the W2–W2 pairs at 5.88 Å, all at 6.06 Å and all at 8.43 Å", "energy_meV_per_magnetic_atom": -3.0}, {"order": "spins opposed in all of the W2–W2 pairs at 5.88 Å, none at 6.06 Å and none at 8.43 Å", "energy_meV_per_magnetic_atom": -2.2}, {"order": "spins opposed in none of the W2–W2 pairs at 5.88 Å, all at 6.06 Å and none at 8.43 Å", "energy_meV_per_magnetic_atom": -1.5}, {"order": "parallel spins", "energy_meV_per_magnetic_atom": 0}]}, "ground_state": {"method": "r²SCAN+U", "program": "dft", "energy_above_hull_meV_per_atom": 84}, "notes_on_the_results": {"notes": ["By their coarse meshes of k-points, the list's energies can be several meV off.", "The lowest calculated mixture of competing phases rests on the fitted energy of W, with which that metal's compounds are usually off by 0.1 eV for each of its atoms, and seldom by over 0.3. Alloys and other metal-rich compounds of W are left out in r²SCAN+U, and one of them might lower the mixture.", "Spins are opposed in all of the W2–W2 pairs at 5.88 Å and in none at 6.06 Å. The spins form alternating (1 0 −1) layers, 4.9 Å apart.", "This is the lowest state found from nine collinear starts. The list's distances and energies, per magnetic atom, are from rougher runs with fewer k-points, on the structure relaxed from parallel spins. With the full k-points, and relaxed only where that promised a gain, this state lies 3.7 meV per magnetic atom below parallel spins. Relaxing this order promised next to no gain, so its structure is the one to which the parallel start relaxed. The list leaves out further states, from −1.5 up. The atoms that count as magnetic here are half of the W.", "The electrons with a U may settle in several states, and this is the lowest that a search found in this cell.", "The ground state's band edges weren't searched for again with spin–orbit coupling, so its gap with that may be too wide."]}}